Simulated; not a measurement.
{"formula": "LaTa3O9", "space_group": "C2/m", "property": "point defect", "of": {"defect": "interstitial La"}, "method": {"name": "r²SCAN supercell at one k-point, searched from several starting structures in PBEsol, corrected for its size, and set against HSE06's band edges", "program": "VASP 6.6.1, with our DFT code for the band edges and the permittivity, and pydefect 0.10.1 for the correction"}, "notes": ["Charges from +3 to +1 were calculated, in a supercell of 78 atoms whose images lie 9.7 Å apart. There, at one mean-value k-point, away from Γ, VASP relaxed six defect structures with PBEsol, and then, with r²SCAN, the best at each charge that the defect held. A relaxation stops, often at its first step in the second functional, once it is predicted to gain under 4 meV more in the first or 8 meV in the second, and that gain is counted. One that runs out of steps may have up to 50 meV left. The size correction (after Kumagai and Oba) uses a static permittivity of 58 to 131 by axis.", "O₂ is taken as no richer than at 1000 K and 1 bar, and all else is at 0 K.", "Only its likeliest places were calculated, so a lower one may have been missed. Only the nearest neighbours are listed, so longer bonds may be left out. In such a compound of Ta, HSE06's gap may be too wide as well as too narrow, and the levels' depths err with it. The edges' error also passes into the formation energies of charged states, and of those with a shallow or localised carrier.", "The remaining notes are on the crystal's structure and ground state.", "The gap in r²SCAN is typically 20 to 30% too narrow, by our tests."], "caution": "Some of these results are doubtful; see the notes after them.", "structure": {"cell": {"a": 16.651, "b": 5.541, "c": 9.689, "beta": 125.02}, "sites": [["La", "4i", 0.1681, 0, 0.0008], ["Ta", "4i", 0.0846, 0, 0.2518], ["Ta", "4i", 0.2473, 0, 0.734], ["Ta", "4i", 0.424, 0, 0.26], ["O", "2a", 0, 0, 0], ["O", "2d", 0, 0.5, 0.5], ["O", "4i", 0.1656, 0, 0.4963], ["O", "4i", 0.3248, 0, 0.0004], ["O", "8j", 0.0091, 0.2406, 0.7673], ["O", "8j", 0.165, 0.2412, 0.233], ["O", "8j", 0.1734, 0.2495, 0.7703]], "relaxed_in": "r²SCAN", "starting_structure": "a calculated one from the Materials Project"}, "values": {"host_band_gap_eV": 3.79, "stable_charges": [3, 2, 1, 0], "further_charges_may_be_stable": true, "transition_levels": [{"charges": "+3/+2", "above_valence_band_eV": 3.78, "below_conduction_band_eV": 0.01, "kind": "shallow donor"}, {"charges": "+2/+1", "above_valence_band_eV": 3.79, "below_conduction_band_eV": 0.0, "kind": "shallow donor"}, {"charges": "+1/0", "above_valence_band_eV": 3.79, "below_conduction_band_eV": 0.0, "kind": "shallow donor"}], "formation_energy_with_fermi_level_at_valence_band_top_eV": {"+3": -12.16, "+2": -8.38, "+1": -4.59, "0": -0.8}, "formation_energy_with_fermi_level_in_mid_gap_eV": -6.47, "growth_for_these_energies": {"favours_the_defect": "most", "chemical_potentials_from_elements_at_0_K_eV": {"La": -3.63}, "in_equilibrium_with": ["the phases into which the crystal would decompose, in its place", "elemental Ta", "solid LaTa₇O₁₉ from the Materials Project", "solid LaTaO₄ from the Materials Project"]}, "opposite_growth": {"chemical_potentials_from_elements_at_0_K_eV": {"La": -8.54}, "in_equilibrium_with": ["the phases into which the crystal would decompose, in its place", "O₂ gas at 1000 K and 1 bar", "solid LaTa₇O₁₉ from the Materials Project", "solid LaTaO₄ from the Materials Project"], "adds_to_formation_energy_eV": 4.91}}, "ground_state": {"method": "r²SCAN", "program": "our DFT code", "energy_above_hull_meV_per_atom": 16, "magnetic_order": "none"}, "notes_on_the_results": {"notes": ["Its formation energy is below zero at every Fermi level, so either the crystal takes up this defect in bulk, or a competing phase that would limit it isn't listed.", "Aligned by the mean electrostatic potential, HSE06's valence-band top lies 0.70 eV below r²SCAN's, and its conduction-band bottom 0.26 eV above r²SCAN's, whose gap is 2.83 eV with the supercell's settings. These values leave out spin–orbit coupling, which narrows the ground state's gap by 0.05 eV. Unless it is said below, a deep level stays put while those edges move, so its depth changes by that edge's shift.", "The level (+3/+2) is shallow: no deeper state of its electron was found by a search that began in PBEsol, and a hydrogen-like model with a calculated band mass of 0.51 free-electron masses binds it by under 0.01 eV. The level (+2/+1) is shallow: no deeper state of its electron was found by a search that began in PBEsol, and a hydrogen-like model with a calculated band mass of 0.51 free-electron masses binds it by under 0.01 eV. The level (+1/0) is shallow: no supercell had that charge, and a hydrogen-like model with a calculated band mass of 0.51 free-electron masses binds it by under 0.01 eV.", "At a charge of +3, it has 12 O at 2.61 to 2.84 Å.", "These energies put the crystal 8 meV per atom above its competing phases of other formulas, which is within the functional's error, so it is taken as level with them, which narrows the chemical potentials' range or fixes them. From its element at 0 K, whatever else that would form, it costs 3.63 eV less.", "Where La has a partly filled d or f shell, its levels are less sure, since r²SCAN misplaces such a shell. No run was made at a charge of 0, so a deeper state there isn't ruled out. No run was made at a negative charge, since the search stops where PBEsol shows no level of the defect's own for more electrons, so such a state isn't ruled out.", "The remaining notes are on the crystal's structure and ground state.", "The crystal lies 16 meV per atom above another structure of this formula, one built by analogy with a form of PrTa₃O₉, in space group P2_1/m.", "Another structure of this formula, a measured one (COD 1540895) in space group Pnma, lies 12 meV per atom below the crystal."], "on_the_method": {"known_error": "This sort of defect wasn't checked systematically, but donors' levels deeper than 0.1 eV were 0.4 eV from measured ones on average, and anion vacancies' 0.6 eV; formation energies were 0.5 eV off for Schottky and Frenkel pairs, nearly all in halides, and a like calculation of neutral oxygen vacancies was 0.8 eV off."}}, "run_times": {"this_property": ["Our DFT code, r²SCAN single point (26 atoms, 36 k-points): 16 s on 4 vCPUs (AMD EPYC).", "Our DFT code, HSE06 single point with band energies (26 atoms, 36 k-points, bands at 4 k-points): 4.8 min on 16 vCPUs (AMD EPYC).", "Our DFT code, r²SCAN single point with band energies (26 atoms, 72 k-points, bands at 4 k-points): 10 s on 16 vCPUs (AMD EPYC).", "Our DFT code, r²SCAN DFPT Γ-point phonons, permittivity and Born charges with their ground state (26 atoms, 36 k-points, further k-points of its own for the field's response): 1.9 min on 16 vCPUs (AMD EPYC).", "Our DFT code, r²SCAN DFPT Γ-point phonons with their ground state (26 atoms, 108 k-points): 2.4 min on 16 vCPUs (AMD EPYC).", "pydefect, finite-size charge corrections, 9 runs: 2 to 3 s each on 4 vCPUs, summing to 20 s.", "Its runs, timed or not, include those on the perfect crystal, and any on an element, but not those behind its hull of competing phases."]}}